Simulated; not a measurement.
{"formula": "Zr3FeAl3Sn2", "space_group": "P-62m", "property": "magnetic ground state among collinear orders", "method": {"name": "r²SCAN", "program": "dft", "known_error": "On metals of V to Ni other than oxides and halides in our tests, it told rightly whether a magnet has a net moment or is an antiferromagnet in 82 of 96, made strong magnets' net moments 14% too large on average, and gave moments to 13 of 22 that have no magnetic order. Its competing phases and elements may have used any of our builds. Put on one zero, their energies agreed within 0.13 meV per atom in nine of ten, but about one magnetic run in fifty ended in another state."}, "notes": ["The moments are spins alone, and a site's is that within a sphere whose radius is about 0.4 of its atom's shortest bond.", "The values with spin–orbit coupling rest on a further run, with no atom moved and the spins started along c. All the others leave it out.", "r²SCAN puts the magnetic metals Cr, Fe and Co too low in energy beside many of their compounds, so one that has been made can seem unstable, most of all where that element is among its competing phases.", "Plain r²SCAN's moments in the antiferromagnetic metals that we tested were about right where the measured ones are large, but 1 to 2 μB too high where those are about 2 μB or less. Plain r²SCAN also gives moments, small or large, to many metals that have no magnetic order."], "caution": "Some of these results are doubtful; see the notes after them.", "structure": {"cell": {"a": 7.003, "c": 4.036}, "sites": [["Zr", "3f", 0.37, 0, 0], ["Fe", "1a", 0, 0, 0], ["Al", "3g", 0.7762, 0, 0.5], ["Sn", "2d", "1/3", "2/3", 0.5]], "relaxed_in": "r²SCAN", "starting_structure": "a calculated one from the Alexandria database"}, "values": {"magnetic_order": "antiferromagnetic", "kind_of_order_is_decided_in_this_method": true, "net_moment_μB_per_formula_unit": 0.0, "site_moments_μB": {"Zr": [0.11, -0.11], "Fe": [1.34, -1.34]}, "with_spin_orbit": {"sizes_of_spin_moments_μB": {"Fe": 1.3}}, "without_it_on_the_same_k_points": {"sizes_of_spin_moments_μB": {"Fe": 1.31}}, "list_of_orders": [{"order": "spins opposed in all of the Fe–Fe pairs at 4.05 Å and 2/3 at 7.00 Å", "energy_meV_per_magnetic_atom": -9.3}, {"order": "the ground state's order (spins opposed in all of the Fe–Fe pairs at 4.05 Å and none at 7.00 Å)", "energy_meV_per_magnetic_atom": -5.4}, {"order": "parallel spins", "energy_meV_per_magnetic_atom": 0}, {"order": "spins opposed in all of the Fe–Fe pairs at 4.05 Å and 1/3 at 7.00 Å", "energy_meV_per_magnetic_atom": 1.8}]}, "ground_state": {"method": "r²SCAN", "program": "dft", "energy_above_hull_meV_per_atom": 94}, "notes_on_the_results": {"notes": ["By their coarse meshes of k-points, the list's energies can be several meV off.", "Spins are opposed in all of the Fe–Fe pairs at 4.04 Å. The spins form alternating (001) layers, 4.0 Å apart.", "This is the lowest state found from ten collinear starts. The list's distances and energies, per Fe, are from rougher runs with fewer k-points, on the structure relaxed from parallel spins. With the two compared states relaxed and with the full k-points, this state lies 19.8 meV per Fe below parallel spins. The order that is lowest in the list ends 0.6 meV per Fe above this one. The list leaves out further states, from +3.8 up."]}}